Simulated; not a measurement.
{"material": "amorphous Al₀.₇Sc₀.₃O₁.₅ on GaN", "family": "amorphous insulators on GaN and silicon carbide", "design": {"channel": "GaN", "host": "Al", "guest": "Sc", "share": 0.3, "nitrogen": 0}, "what": "one cell of amorphous Al₀.₇Sc₀.₃O₁.₅", "formula": "Al32Sc14O69", "method": "Quenched from the melt with the learned potential PET-MAD, which also gave the vibrations, and relaxed with its cell in r²SCAN (our DFT code). The gap with vibrations is from one snapshot, so its difference from the gap at rest is noisy. A gap is at Γ. It passes over one filled level for every 20 anions, and up to as many empty ones that are spread over fewer than ten atoms. Our DFT code is version 0.2.0, and VASP is version 6.6.1, in our patched build r10. PET-MAD gives forces in two ways, as the gradient of its energy and by a quicker direct prediction, which needn't agree with it. This cell was quenched with the gradient, and the glasses in the method's own check against measurements with the direct forces. The optical permittivity is from r²SCAN in VASP.", "check_against_measurements": {"summary": "Barriers for holes were compared with 18 photoemission values from three groups, mostly of simple oxides on GaN. A change of insulator within one group's values was 0.63 eV off, against 1.03 eV for predicting no change, but among the metal oxides alone it was hardly better than predicting no change. Barriers for electrons failed the same check (1.6 eV off, no better than no change), and oxynitrides, the interface's own dipole and the other properties are unchecked.", "properties": {"barrier for holes": {"bar": "missed, with an error in a change of 0.63 eV, where 0.5 was allowed and predicting no change gives 1.03", "least_change_taken_as_resolved": "0.65 eV"}}, "failed": {"barrier for electrons": "an error in a change of 1.63 eV, against a bar of 0.50 and 1.60 for predicting no change"}}, "known_limit": "Against 12 measured cases on GaN and SiC, ten of this method's conduction edges were within about 0.8 eV, as often high as low. MgO's was about 3 eV too low, and that of an oxide of Al and Ti 1.5 eV too high. So a change in the barrier for electrons between insulators was no better than predicting none.", "caveats": ["By our own rule, a cell is partly crystallised if its cations' strongest Bragg peak is over half a perfect crystal's. Glassy ones have 0.15 to 0.4 of it, and some lie between.", "The hybrid's gaps of these glasses can miss those of real films by about 2 eV either way. Silica's is 9.9 eV against a measured 8.9 (Afanas'ev and Stesmans, 2000), and MgO's barriers on GaN are 2.3 eV for holes and 0.1 for electrons, against a measured 1.2 and 2.8 (Supardan and colleagues, 2019)."], "quench_ps": 13.8, "partly_crystallised": false, "density_g_cm3": 3.189, "optical_permittivity_zz": 3.08, "gap_ev": {"r2scan": 4.741, "hse06": 5.837, "dielectric_dependent_pbe0": 7.32, "dielectric_dependent_pbe0_with_vibrations": 6.943}, "cations": {"Al": {"anions_around": 4.344, "median_bond_angstrom": 1.793}, "Sc": {"anions_around": 5.929, "median_bond_angstrom": 2.119}}, "largest_force_left_ev_angstrom": 0.055, "structure_from_learned_potential": {"lattice_angstrom": [[11.086, 0.0, 0.0], [0.0, 11.086, 0.0], [0.0, 0.0, 11.086]], "sites_fractional": [["O", 0.8772, 0.9672, 0.874], ["Al", 0.7774, 0.202, 0.3976], ["O", 0.6561, 0.9796, 0.7388], ["O", 0.2853, 0.5206, 0.7325], ["Al", 0.9059, 0.1192, 0.9079], ["O", 0.4442, 0.7119, 0.2837], ["Sc", 0.0721, 0.3253, 0.9875], ["Sc", 0.6192, 0.6861, 0.2465], ["Al", 0.8528, 0.4351, 0.867], ["O", 0.2035, 0.6806, 0.0678], ["O", 0.7752, 0.8053, 0.0446], ["Al", 0.2614, 0.9285, 0.7874], ["O", 0.1344, 0.2283, 0.1433], ["Sc", 0.7597, 0.7467, 0.561], ["O", 0.0454, 0.8611, 0.0809], ["Sc", 0.3732, 0.64, 0.1155], ["Al", 0.6716, 0.051, 0.5982], ["Al", 0.0922, 0.1533, 0.7755], ["O", 0.3474, 0.3417, 0.3514], ["Sc", 0.4512, 0.7411, 0.4878], ["O", 0.0994, 0.9191, 0.5165], ["O", 0.1624, 0.4101, 0.5664], ["O", 0.2234, 0.7723, 0.8324], ["O", 0.7505, 0.3591, 0.7718], ["O", 0.1084, 0.2987, 0.382], ["Sc", 0.2257, 0.0954, 0.0579], ["O", 0.5512, 0.4342, 0.6798], ["O", 0.995, 0.4806, 0.7981], ["Al", 0.8988, 0.8151, 0.1393], ["O", 0.6066, 0.2019, 0.1218], ["O", 0.272, 0.1243, 0.4632], ["Al", 0.5835, 0.0853, 0.2209], ["O", 0.4182, 0.5461, 0.4993], ["O", 0.2595, 0.9632, 0.1768], ["O", 0.5468, 0.5014, 0.2767], ["O", 0.9278, 0.1778, 0.7617], ["O", 0.6249, 0.7926, 0.8787], ["Al", 0.9046, 0.6391, 0.3414], ["Sc", 0.1175, 0.74, 0.4904], ["O", 0.4256, 0.8084, 0.0656], ["O", 0.3583, 0.2174, 0.046], ["Al", 0.0387, 0.4122, 0.4687], ["Al", 0.4167, 0.1649, 0.6734], ["O", 0.9986, 0.739, 0.8713], ["Al", 0.1388, 0.4344, 0.7236], ["Al", 0.9682, 0.8756, 0.7885], ["Sc", 0.4149, 0.8931, 0.2382], ["O", 0.6795, 0.0867, 0.3482], ["O", 0.7082, 0.3469, 0.4181], ["O", 0.535, 0.0302, 0.978], ["O", 0.9237, 0.7528, 0.4507], ["Al", 0.7074, 0.6854, 0.9611], ["O", 0.2849, 0.7418, 0.5807], ["O", 0.8382, 0.888, 0.2708], ["Al", 0.1304, 0.8889, 0.2187], ["Al", 0.2501, 0.2891, 0.4717], ["O", 0.7572, 0.9417, 0.5067], ["O", 0.579, 0.3512, 0.9541], ["O", 0.2848, 0.541, 0.258], ["O", 0.2832, 0.9815, 0.9349], ["Al", 0.5709, 0.4546, 0.0776], ["Al", 0.1788, 0.0461, 0.5676], ["O", 0.7114, 0.405, 0.1449], ["Al", 0.5661, 0.8474, 0.744], ["Al", 0.5065, 0.1958, 0.984], ["O", 0.0244, 0.5414, 0.3793], ["O", 0.7607, 0.5799, 0.3303], ["O", 0.6447, 0.774, 0.4007], ["O", 0.607, 0.613, 0.0649], ["Sc", 0.7449, 0.4172, 0.5963], ["O", 0.0851, 0.1644, 0.612], ["Sc", 0.1186, 0.5926, 0.206], ["O", 0.754, 0.185, 0.5782], ["Al", 0.9335, 0.637, 0.7433], ["Al", 0.7681, 0.258, 0.0995], ["O", 0.5006, 0.208, 0.8025], ["Sc", 0.0202, 0.1819, 0.2803], ["O", 0.0647, 0.1343, 0.9417], ["O", 0.4068, 0.9039, 0.4278], ["O", 0.8153, 0.5784, 0.6256], ["Al", 0.699, 0.9193, 0.3487], ["O", 0.9435, 0.6706, 0.1912], ["Al", 0.4015, 0.4544, 0.6308], ["Al", 0.4043, 0.4908, 0.3525], ["O", 0.8015, 0.5853, 0.8825], ["Al", 0.6934, 0.4418, 0.2971], ["O", 0.7853, 0.1229, 0.0073], ["Al", 0.1233, 0.765, 0.9643], ["O", 0.0804, 0.6413, 0.655], ["O", 0.4216, 0.8835, 0.7908], ["O", 0.1477, 0.7607, 0.3101], ["O", 0.8886, 0.3324, 0.9869], ["Al", 0.9211, 0.1988, 0.5992], ["O", 0.3593, 0.2993, 0.6029], ["O", 0.9182, 0.3553, 0.5539], ["Al", 0.2294, 0.6701, 0.7103], ["O", 0.0457, 0.0042, 0.285], ["O", 0.4116, 0.4646, 0.0788], ["O", 0.4412, 0.0852, 0.2816], ["O", 0.8787, 0.7907, 0.691], ["Sc", 0.9401, 0.9441, 0.4223], ["O", 0.1389, 0.4492, 0.0919], ["O", 0.2915, 0.0593, 0.6889], ["Al", 0.4293, 0.9136, 0.9508], ["O", 0.8479, 0.2328, 0.242], ["O", 0.0994, 0.9706, 0.7606], ["Al", 0.4155, 0.061, 0.4339], ["O", 0.5995, 0.9211, 0.2166], ["O", 0.1533, 0.3022, 0.8139], ["O", 0.92, 0.1314, 0.4432], ["Sc", 0.2856, 0.3578, 0.1649], ["O", 0.5134, 0.0936, 0.5611], ["Sc", 0.7076, 0.9555, 0.9369], ["Al", 0.594, 0.3413, 0.7989], ["O", 0.5776, 0.754, 0.6208]]}, "structure_after_r2scan": {"lattice_angstrom": [[11.063, -0.011, 0.122], [-0.011, 11.092, 0.052], [0.122, 0.052, 11.021]], "sites_fractional": [["O", 0.8763, 0.9606, 0.8882], ["Al", 0.7766, 0.2061, 0.3974], ["O", 0.6558, 0.9819, 0.7427], ["O", 0.2842, 0.5181, 0.73], ["Al", 0.9024, 0.1161, 0.9129], ["O", 0.4574, 0.7122, 0.2796], ["Sc", 0.0716, 0.3256, 0.9869], ["Sc", 0.6343, 0.7199, 0.2256], ["Al", 0.8524, 0.4317, 0.8659], ["O", 0.2104, 0.6837, 0.0673], ["O", 0.7644, 0.7901, 0.0623], ["Al", 0.2618, 0.9261, 0.7871], ["O", 0.1312, 0.2301, 0.1409], ["Sc", 0.7616, 0.7475, 0.563], ["O", 0.0474, 0.8628, 0.0789], ["Sc", 0.3824, 0.6391, 0.1146], ["Al", 0.6699, 0.0538, 0.6006], ["Al", 0.0889, 0.1495, 0.7761], ["O", 0.3433, 0.3386, 0.35], ["Sc", 0.4605, 0.7375, 0.4814], ["O", 0.0977, 0.9197, 0.5172], ["O", 0.1626, 0.4097, 0.5638], ["O", 0.2247, 0.7699, 0.8283], ["O", 0.7497, 0.3594, 0.7718], ["O", 0.1073, 0.2982, 0.3811], ["Sc", 0.2221, 0.0961, 0.0584], ["O", 0.5509, 0.4337, 0.6797], ["O", 0.9961, 0.4776, 0.797], ["Al", 0.8997, 0.8156, 0.1381], ["O", 0.6031, 0.209, 0.1268], ["O", 0.2712, 0.1222, 0.4638], ["Al", 0.584, 0.0877, 0.2225], ["O", 0.425, 0.542, 0.4951], ["O", 0.2615, 0.9645, 0.1764], ["O", 0.5414, 0.4788, 0.2633], ["O", 0.923, 0.1685, 0.7625], ["O", 0.6335, 0.791, 0.877], ["Al", 0.9029, 0.6403, 0.3406], ["Sc", 0.1199, 0.7416, 0.4899], ["O", 0.4334, 0.8121, 0.067], ["O", 0.3552, 0.2173, 0.0465], ["Al", 0.0385, 0.412, 0.4682], ["Al", 0.4155, 0.1656, 0.6755], ["O", 0.9992, 0.7362, 0.8758], ["Al", 0.1396, 0.4305, 0.722], ["Al", 0.9667, 0.8733, 0.7942], ["Sc", 0.4138, 0.8936, 0.2394], ["O", 0.6772, 0.0901, 0.351], ["O", 0.7167, 0.3556, 0.4139], ["O", 0.5311, 0.034, 0.9835], ["O", 0.9238, 0.7536, 0.4495], ["Al", 0.7063, 0.6792, 0.9605], ["O", 0.2874, 0.7379, 0.5755], ["O", 0.8385, 0.8906, 0.27], ["Al", 0.1316, 0.8882, 0.2166], ["Al", 0.2473, 0.2862, 0.4726], ["O", 0.7583, 0.9449, 0.5104], ["O", 0.5781, 0.3515, 0.9565], ["O", 0.2877, 0.5429, 0.259], ["O", 0.2766, 0.9779, 0.9359], ["Al", 0.5669, 0.4506, 0.0873], ["Al", 0.1768, 0.0443, 0.5704], ["O", 0.7191, 0.4099, 0.1387], ["Al", 0.5681, 0.8469, 0.7458], ["Al", 0.5055, 0.1993, 0.9874], ["O", 0.0203, 0.5402, 0.3779], ["O", 0.7553, 0.5918, 0.3189], ["O", 0.6469, 0.7792, 0.4002], ["O", 0.5995, 0.6105, 0.063], ["Sc", 0.745, 0.4186, 0.5947], ["O", 0.0839, 0.1643, 0.6119], ["Sc", 0.122, 0.5934, 0.2054], ["O", 0.7504, 0.1891, 0.5776], ["Al", 0.9326, 0.6365, 0.746], ["Al", 0.7668, 0.26, 0.0996], ["O", 0.4989, 0.2088, 0.8036], ["Sc", 0.0192, 0.182, 0.2803], ["O", 0.0605, 0.1326, 0.9434], ["O", 0.4087, 0.9017, 0.4292], ["O", 0.8165, 0.5794, 0.6239], ["Al", 0.7009, 0.9256, 0.3536], ["O", 0.9504, 0.6747, 0.1916], ["Al", 0.4026, 0.4522, 0.6284], ["Al", 0.4053, 0.4846, 0.3498], ["O", 0.8044, 0.5835, 0.8802], ["Al", 0.6944, 0.45, 0.2908], ["O", 0.7773, 0.1222, 0.0096], ["Al", 0.1261, 0.7638, 0.9642], ["O", 0.0795, 0.6439, 0.6546], ["O", 0.4243, 0.8857, 0.7949], ["O", 0.1532, 0.7623, 0.3096], ["O", 0.8882, 0.3266, 0.9837], ["Al", 0.9189, 0.1983, 0.6006], ["O", 0.3588, 0.2979, 0.6023], ["O", 0.9192, 0.3548, 0.5583], ["Al", 0.2293, 0.668, 0.7066], ["O", 0.047, 0.0044, 0.2829], ["O", 0.4063, 0.4639, 0.0719], ["O", 0.4404, 0.0827, 0.2822], ["O", 0.8775, 0.7912, 0.6958], ["Sc", 0.9413, 0.9449, 0.4227], ["O", 0.1362, 0.4505, 0.0922], ["O", 0.2907, 0.0586, 0.6901], ["Al", 0.4245, 0.9191, 0.9538], ["O", 0.8476, 0.2304, 0.2399], ["O", 0.0978, 0.9689, 0.7615], ["Al", 0.4153, 0.0587, 0.4362], ["O", 0.6041, 0.9235, 0.2173], ["O", 0.1521, 0.2976, 0.8118], ["O", 0.9185, 0.1322, 0.4439], ["Sc", 0.2826, 0.3586, 0.1643], ["O", 0.5121, 0.0922, 0.5628], ["Sc", 0.7014, 0.9558, 0.9394], ["Al", 0.5927, 0.3421, 0.8004], ["O", 0.579, 0.7543, 0.6224]]}, "run_times": ["r²SCAN and HSE06 on the channel's crystal in our DFT code (4 atoms): 11 s on 16 vCPUs (Intel Xeon).", "melt and quench of the insulator on the channel with PET-MAD, 10 runs (302 atoms): 669 to 1,725 s each on 16 vCPUs (AMD EPYC, Intel Xeon).", "r²SCAN relaxation of the stack in our DFT code, 10 runs (392 atoms): 335 to 822 s each on 16 vCPUs (AMD EPYC, Intel Xeon).", "melt, quench and vibrations of the glass with PET-MAD, on its energy's gradient, 6 runs (115 atoms): 3,943 to 4,009 s each on 4 vCPUs (AMD EPYC).", "r²SCAN relaxation of the glass in our DFT code, 6 runs (115 atoms): 74 to 357 s each on 16 vCPUs (AMD EPYC, Intel Xeon).", "levels of the glass in our DFT code, once with HSE06 and twice with dielectric-dependent PBE0, 6 runs (115 atoms): 177 to 557 s each on 16 vCPUs (AMD EPYC, Intel Xeon)."]}